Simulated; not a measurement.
{"formula": "SmTaO4", "space_group": "C2/c", "property": "Bader charges", "method": {"name": "r²SCAN, with Bader's analysis of the density", "program": "our DFT code", "known_error": "In our tests on ten compounds of lanthanides with 4f in the core, our DFT code's charge on the lanthanide was 0.03 to 0.08 e higher than VASP's, and no other element's differed by more."}, "notes": ["Sites are numbered by element in the order of the structure's list, and are given only where an element's atoms differ by 0.05 e or more.", "A Bader charge is not an oxidation state: in a salt it's usually smaller, and in an alloy it also counts how the atoms share the space.", "Our own script averages the atoms' charges, and gives any maximum of the density on a bond between two like atoms of a non-metal or metalloid to those atoms.", "The values leave out spin–orbit coupling.", "The remaining notes are on the crystal's structure and ground state.", "Sm is calculated as trivalent, with its 4f electrons held in the core, so their moment and levels are left out. Its PAW file is pslibrary's, regenerated with an added f projector that was set by agreement with VASP.", "Sm's empty 4f level may really lie below the conduction band, and narrow the gap.", "The gap in r²SCAN is usually too narrow, unless a real 4f level lies inside it.", "The ground state's values with spin–orbit coupling are our DFT code's without it, plus the changes that VASP finds in r²SCAN, since our DFT code can't add it with our PAW files that hold 4f electrons in the core."], "values": {"mean_charges_e": {"Sm": 2.28, "Ta": 2.94, "O": -1.31}, "charges_of_unlike_sites_e": {"O1": -1.27, "O2": -1.34}, "mean_basin_volumes_Å3": {"Sm": 14.6, "Ta": 9.7, "O": 13.2}}, "structure": {"cell": {"a": 7.098, "b": 11.162, "c": 5.106, "beta": 130.27}, "sites": [["Sm", "4e", 0, 0.1315, 0.25], ["Ta", "4e", 0, 0.6004, 0.25], ["O", "8f", 0.1527, 0.2924, 0.6601], ["O", "8f", 0.2384, 0.4685, 0.2042]], "relaxed_in": "r²SCAN", "starting_structure": "a calculated one from the Materials Project"}, "ground_state": {"method": "r²SCAN", "program": "our DFT code", "energy_above_hull_meV_per_atom": 0, "magnetic_order_without_4f_moments": "none"}, "run_times": {"this_property": ["Our DFT code, r²SCAN single point with Bader charges (12 atoms, 256 k-points): 29 s on 4 vCPUs (AMD EPYC)."]}}